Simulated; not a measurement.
{"formula": "Sr3InRhO6", "space_group": "R-3c", "property": "point defect", "of": {"defect": "Sn on In's site"}, "method": {"name": "r²SCAN supercell at one k-point, searched from several starting structures in PBEsol, corrected for its size, and set against HSE06's band edges", "program": "VASP 6.6.1, with our DFT code for the band edges and the permittivity, and pydefect 0.10.1 for the correction"}, "notes": ["Charges from +1 to −1 were calculated, in a supercell of 66 atoms whose images lie 9.6 Å apart. There, at one mean-value k-point, away from Γ, VASP relaxed ten defect structures with PBEsol, and then, with r²SCAN, the best at each charge that the defect held. A relaxation stops, often at its first step in the second functional, once it is predicted to gain under 4 meV more in the first or 8 meV in the second, and that gain is counted. One that runs out of steps may have up to 50 meV left. The size correction (after Kumagai and Oba) uses a static permittivity of 12.1 to 13.8 by axis.", "Only the nearest neighbours are listed, so longer bonds may be left out. In such a compound of Rh, HSE06's gap may be too wide as well as too narrow, and the levels' depths err with it. The edges' error also passes into the formation energies of charged states, and of those with a shallow or localised carrier.", "The remaining notes are on the crystal's structure and ground state.", "The gap of an oxide of Zn, Cd, In or tetravalent Sn in r²SCAN is often half the real one."], "caution": "Some of these results are doubtful; see the notes after them.", "values": {"host_band_gap_eV": 3.32, "stable_charges": [1, 0, -1], "transition_levels": [{"charges": "+1/0", "above_valence_band_eV": 2.29, "below_conduction_band_eV": 1.03, "kind": "electron localised at the defect"}, {"charges": "0/-1", "above_valence_band_eV": null, "below_conduction_band_eV": null}], "formation_energy_with_fermi_level_at_valence_band_top_eV": {"+1": -1.19, "0": 1.1, "-1": 4.13}, "formation_energy_with_fermi_level_in_mid_gap_eV": 0.47, "growth_for_these_energies": {"favours_the_defect": "most", "chemical_potentials_from_elements_at_0_K_eV": {"Sn": -2.96, "In": -2.85}, "in_equilibrium_with": ["elemental Rh", "solid Sr₆Rh₅O₁₅ from the Materials Project", "solid Sr₄RhO₆ from the Materials Project", "solid Sr₂SnO₄ from the Materials Project"]}, "unpaired_electrons": {"+1": 0, "0": 1, "-1": 0}, "capture_of_a_carrier": {"charge_before": 0, "captures": "hole", "zero_phonon_line_eV": 2.29, "relaxation_energy_eV": 1.18, "mean_phonon_energy_meV": 53, "huang_rhys_factor": 22.2, "classical_barrier_to_nonradiative_capture_eV": 0.26, "emission_peak_if_radiative_eV": 1.1, "emission_width_at_300_K_eV": 0.67}}, "structure": {"cell": {"a": 9.631, "c": 11.425}, "sites": [["Sr", "18e", 0.3694, 0, 0.25], ["In", "6a", 0, 0, 0.25], ["Rh", "6b", 0, 0, 0], ["O", "36f", 0.0206, 0.1748, 0.385]], "relaxed_in": "r²SCAN", "starting_structure": "a calculated one from the Materials Project"}, "ground_state": {"method": "r²SCAN", "program": "our DFT code", "energy_above_hull_meV_per_atom": 0, "magnetic_order": "none"}, "notes_on_the_results": {"notes": ["Aligned by the mean electrostatic potential, HSE06's valence-band top lies 0.97 eV below r²SCAN's, and its conduction-band bottom 0.19 eV above r²SCAN's, whose gap is 2.16 eV with the supercell's settings. Unless it is said below, a deep level stays put while those edges move, so its depth changes by that edge's shift.", "At the level (+1/0) the electron is localised on a single Rh (one with 6 O neighbours). Its energy is taken from the orbital that it fills, in the distorted cell with that orbital empty, since r²SCAN would spread it out, and moves with the conduction-band bottom from r²SCAN to HSE06. The level (0/−1) isn't settled, since if the localised electron comes out too deep, it comes out too near the conduction band. The crossing (+1/−1) doesn't depend on that, and lies 2.66 eV above the valence-band top.", "At a charge of +1, it has 6 O at 2.12 Å, where In had 6 O at 2.22 Å. At a charge of −1, it has 6 O at 2.42 Å and 2 Rh at 2.90 Å, where In had 6 O at 2.22 Å and 2 Rh at 2.86 Å. At a charge of 0 the defect has the localised electron. 63% of its orbital is on one Rh, with 24% in all on two O nearby. The Rh's 6 bonds to O, of 2.06 Å, lengthen by between 0.04 and 0.23 Å.", "At a charge of 0 the defect can capture a hole from the valence-band top, which frees 2.29 eV. The atoms then move, by 2.5 amu^½ Å in mass-weighted distance, and give 1.18 eV to phonons, so the emission peaks at 1.10 eV. Of that relaxation, 0.28 eV is the correction for the cell's size, mostly for the ions' polarisation beyond it. The motion and its forces are only those within the cell. By the forces that set off that motion, the phonons' mean energy is 53 meV, and so the Huang–Rhys factor is 22. That makes the band 0.59 eV wide at half its height in the cold, and 0.67 eV at 300 K. The two states' parabolas cross 0.26 eV up, which is the classical barrier to capture without light. Any error in HSE06's gap passes into these energies. Stiff modes rule the phonons' mean energy, so the Huang–Rhys factor is a lower bound. The hole is taken from its band's edge, though by this method it first traps itself in this crystal, by 0.43 eV, which would lower the zero-phonon line by as much. In our tests in GaN, this method's emission peaks were 0.15 to 0.9 eV too low.", "By this method an electron also traps itself in the perfect crystal, by 0.55 eV, so no more than the rest of its depth binds it to the defect.", "These numbers aren't settled, and are only for information. Counted from the valence-band top, the runs put the level (0/−1) at 3.03 eV.", "O₂ is taken as no richer than at 1000 K and 1 bar, and all else is at 0 K. With the Fermi level less than 1.19 eV above the valence-band top its energy is below zero, so it would form until it had pushed the Fermi level back."], "on_the_method": {"known_error": "Twenty donors' levels were 0.15 eV from measured ones on average, but the seven deeper than 0.1 eV were 0.4 off and the worst 1.4; formation energies were 0.5 eV off for Schottky and Frenkel pairs, nearly all in halides, and a like calculation of neutral oxygen vacancies was 0.8 eV off."}}, "run_times": {"this_property": ["Our DFT code, r²SCAN single point (22 atoms, 32 k-points): 10 s on 4 vCPUs (AMD EPYC).", "Our DFT code, HSE06 single point (22 atoms, 32 k-points): 38 s on 16 vCPUs (AMD EPYC).", "Our DFT code, r²SCAN single point with band energies (22 atoms, 54 k-points, bands at 4 k-points): 15 s on 4 vCPUs (AMD EPYC).", "Our DFT code, r²SCAN DFPT Γ-point phonons, permittivity and Born charges with their ground state (22 atoms, 54 k-points, further k-points of its own for the field's response): 60 s on 16 vCPUs (AMD EPYC).", "pydefect, finite-size charge corrections, 15 runs: 2 to 3 s each on 4 vCPUs (AMD EPYC), summing to 41 s.", "Its runs, timed or not, include those on the perfect crystal, and any on an element, but not those behind its hull of competing phases."]}}